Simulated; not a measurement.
{"formula": "AuAsS", "space_group": "Pca2_1", "property": "point defect", "of": {"defect": "P on S's site"}, "method": {"name": "HSE06 supercell at one k-point, with the atoms held where r²SCAN+rVV10 left them after a search in PBEsol, and corrected for its size", "program": "VASP 6.6.1, with our DFT code for the band gap and the permittivities, and pydefect 0.10.1 for the correction", "known_error": "Only two deep acceptors' levels were checked, which were 0.06 and 0.13 eV deeper than measured."}, "notes": ["Charges from +1 to −1 were calculated, in a supercell of 48 atoms whose images lie 11.3 Å apart. There, at one mean-value k-point, away from Γ, VASP relaxed nine defect structures with PBEsol, and then, with r²SCAN+rVV10, the best at each charge that the defect held. A relaxation stops, often at its first step in the second functional, once it is predicted to gain under 4 meV more in the first or 8 meV in the second, and that gain is counted. One that runs out of steps may have up to 50 meV left. The size correction (after Kumagai and Oba) uses a static permittivity of 9 to 21 by axis.", "VASP then ran HSE06 on three of the defect's structures and on the perfect cell, with the atoms held. Those are the states that were stable in r²SCAN or might become so, and the hybrid hasn't tested any other charge. The valence-band top is the perfect cell's highest level, moved by r²SCAN's step from its k-point to the true top, and the gap of 0.8 eV is HSE06's by our DFT code. These values leave out spin–orbit coupling, which hardly changes the ground state's gap.", "Only the nearest neighbours are listed, so longer bonds may be left out."], "caution": "Some of these results are doubtful; see the notes after them.", "structure": {"cell": {"a": 7.948, "b": 5.825, "c": 5.666}, "sites": [["Au", "4a", 0.0016, 0.2494, 0], ["As", "4a", 0.0988, 0.1393, 0.4011], ["S", "4a", 0.0871, 0.6406, 0.1033]], "relaxed_in": "r²SCAN+rVV10", "starting_structure": "a calculated one from the Alexandria database"}, "values": {"host_band_gap_eV": 0.84, "stable_charges": [0, -1], "transition_levels": [{"charges": "0/-1", "above_valence_band_eV": null, "below_conduction_band_eV": null}]}, "ground_state": {"method": "r²SCAN+rVV10", "program": "our DFT code", "energy_above_hull_meV_per_atom": 5, "magnetic_order": "none"}, "notes_on_the_results": {"notes": ["A carrier is widely spread in the hybrid. In so small a cell its exchange with itself and the size correction then make its level too deep, so that isn't settled. In our tests such acceptors came out 0.15 to 0.35 eV deeper than measured.", "A charge of +1 isn't counted, since its last carriers are probably the band's own, which only so small a cell holds near the defect.", "As the Fermi level rises through the gap, the defect's charge seems to go from +1 to 0, then −1. (+1/0) isn't settled, and came out 0.08 eV above the valence-band top and 0.76 eV below the conduction-band bottom. (0/−1) isn't settled, and came out 0.30 eV above the valence-band top and 0.55 eV below the conduction-band bottom.", "Counting from the valence-band top, the study from r²SCAN+rVV10's energies, in the same gap, has (0/−1) at 0.15 eV.", "At a charge of −1, it has 1 As at 2.28 Å and 2 Au at 2.44 to 2.47 Å, where S had 1 As at 2.27 Å and 2 Au at 2.44 Å. At a charge of 0, with one unpaired electron, it has 1 As at 2.25 Å and 2 Au at 2.44 Å, where S had 1 As at 2.27 Å and 2 Au at 2.44 Å. At a charge of +1, it has 1 As at 2.24 Å and 2 Au at 2.44 Å, where S had 1 As at 2.27 Å and 2 Au at 2.44 Å.", "At a charge of +1 and 0 a carrier has a wide orbital, which in so small a cell gains up to 0.12 eV too much by exchange with itself, so it may be bound that much less.", "The remaining notes are on the crystal's structure and ground state.", "At its size, the gap in r²SCAN+rVV10 is typically 20 to 40% too narrow, by our tests, and can be under half the real one."]}, "run_times": {"this_property": ["Our DFT code, r²SCAN single point, 2 runs (12 atoms): 13 s (36 k-points) and 23 s (150 k-points) on 4 vCPUs (AMD EPYC).", "Our DFT code, r²SCAN single point with band energies (12 atoms, 96 k-points, bands at 116 k-points): 12 s on 16 vCPUs (AMD EPYC).", "Our DFT code, r²SCAN single point with band energies, 6 runs (12 atoms): from 18 s (96 k-points, bands at 10 k-points) to 25 s (96 k-points, bands at 22 k-points) on 4 vCPUs (AMD EPYC), summing to 2.0 min.", "Our DFT code, HSE06 single point with band energies (12 atoms, 64 k-points, bands at 4 k-points): 2.4 min on 16 vCPUs (AMD EPYC).", "Our DFT code, r²SCAN DFPT Γ-point phonons, permittivity and Born charges with their ground state (12 atoms, 96 k-points, further k-points of its own for the field's response): 2.0 min on 16 vCPUs (AMD EPYC).", "pydefect, finite-size charge corrections, 10 runs: 2 to 4 s each on 4 vCPUs, summing to 23 s.", "Its runs, timed or not, include those on the perfect crystal, and the semilocal search for the defect's structures."]}}